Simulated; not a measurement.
{"formula": "SrY2Te4", "space_group": "Pnma", "property": "band gap", "method": {"name": "HSE06, without phonons or spin–orbit coupling, but for the values that name the coupling", "program": "dft", "known_error": "In our tests on 150 semiconductors to which it gave 1 to 4 eV, HSE06 missed the measured gap by 0.3 eV on average, and was up to about 1 eV too narrow in ionic ones."}, "notes": ["The change that spin–orbit coupling makes to the gap is from HSE06 made self-consistent with it.", "HSE06's band edges weren't searched for again with the coupling, so its gap with that may really be narrower.", "In our tests on 16 gaps under 4 eV, HSE06 with the coupling was 0.2 eV narrower than measured on average, and it can be 1 eV narrower in an ionic crystal."], "caution": "The crystal's structure or ground state is in some doubt; see the notes after the results.", "structure": {"cell": {"a": 13.608, "b": 4.398, "c": 15.959}, "sites": [["Sr", "4c", 0.2405, 0.25, 0.1701], ["Y", "4c", 0.0569, 0.25, 0.3883], ["Y", "4c", 0.0869, 0.25, 0.9063], ["Te", "4c", 0.0957, 0.25, 0.5763], ["Te", "4c", 0.2971, 0.25, 0.8305], ["Te", "4c", 0.371, 0.25, 0.5363], ["Te", "4c", 0.4677, 0.25, 0.2853]], "relaxed_in": "r²SCAN+rVV10", "starting_structure": "a calculated one from the Alexandria database"}, "values": {"band_gap_eV": 1.45, "gap_type": "direct", "valence_top_at": "Γ", "conduction_bottom_at": "Γ", "least_direct_gap_eV": 1.45, "band_gap_with_spin_orbit_eV": 1.24, "least_direct_gap_with_spin_orbit_eV": 1.24}, "ground_state": {"method": "r²SCAN+rVV10", "program": "dft", "energy_above_hull_meV_per_atom": 0, "band_gap_eV": 1.13, "band_gap_with_spin_orbit_eV": 0.94, "magnetic_order": "none"}, "notes_on_the_results": {"notes": ["The remaining notes are on the crystal's structure and ground state.", "The ground state's band edges weren't searched for again with spin–orbit coupling, so its gap with that may be too wide."]}, "run_times": {"this_property": ["HSE06 single point with band energies (28 atoms, 6 k-points, bands at 6 k-points): 44 s on 32 vCPUs (AMD EPYC).", "HSE06 single point (28 atoms, 4 k-points): 20 s on 32 vCPUs (AMD EPYC).", "HSE06+SOC single point (28 atoms, 4 k-points): 97 s on 32 vCPUs (Intel Xeon).", "Together these used 86 vCPU-minutes."]}}